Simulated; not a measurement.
{"formula": "ZrZn2", "space_group": "Fd-3m", "property": "the elastic constants, and the bulk, shear and Young's moduli, in HSE06", "method": {"name": "small strains in HSE06, starting from the crystal as relaxed in HSE06", "program": "dft", "run_in": "HSE06", "in_general": "The crystal is relaxed in HSE06, with D3 dispersion if its ground state is in HSE06+D3 or has layers, chains or molecules, and strained slightly along each independent direction, in its magnetic order. Each cell's atoms are relaxed on a coarse k-mesh, and r²SCAN's change of stress on a fine one corrects for that, except in magnetic, correlated or nearly gapless insulators. The moduli are Hill's means at 0 K. The DFT code relaxes the crystal and each strained cell's atoms, and gives the stresses. Our own scripts combine them and fit the constants.", "caveats": ["Those differ slightly, which adds to the error of any difference between the runs, and can by itself fail a check."]}, "caution": "Some of these results are doubtful; see the notes after them.", "values": {"bulk_modulus_in_HSE06_in_GPa": 105, "shear_modulus_in_HSE06_in_GPa": 72, "Young's_modulus_in_HSE06_in_GPa": 176}, "structure": {"origin_choice": 2, "cell": {"a": 7.407}, "sites": [["Zr", "8a", 0.125, 0.125, 0.125], ["Zn", "16d", 0.5, 0.5, 0.5]], "relaxed_in": "HSE06", "starting_structure": "a measured one from the Crystallography Open Database"}, "notes_on_the_results": {"notes": ["The DFT code strained the relaxed crystal in HSE06. Its largest moment is 0.72 μB. Its stresses are corrected for a coarse k-mesh by runs of r²SCAN. r²SCAN has next to no gap there, so that correction is rough. HSE06 is poor for d metals. In a magnetic alloy or element, HSE06 has several states of the d orbitals, and one of lower symmetry may lie below this one. In our tests in HSE06 one did in four of eight such metals, by 0.04 to 0.21 eV per atom.", "Elastic constants in GPa (atoms relaxed under strains of about 2%): C₁₁ = 196, C₁₂ = 60.0, C₄₄ = 75.2.", "A polycrystal, by Hill's mean: bulk modulus 105 GPa, shear modulus 72.2 GPa, Young's modulus 176 GPa, Poisson's ratio 0.22.", "With 216 k-points on the coarse mesh in place of 125, the bulk and shear moduli are 106 and 72.7 GPa, and single strains' stiffnesses move by up to 2%.", "Held at the hybrid's lattice and not its own, and with its atoms relaxed, r²SCAN gives a bulk modulus of 103 GPa and a shear modulus of 68.6 GPa."], "on_the_method": {"caveats": ["The DFT code strained the relaxed crystal in HSE06. Its largest moment is 0.72 μB. Its stresses are corrected for a coarse k-mesh by runs of r²SCAN.", "With 216 k-points on the coarse mesh in place of 125, the bulk and shear moduli are 106 and 72.7 GPa, and single strains' stiffnesses move by up to 2%.", "r²SCAN has next to no gap there, so that correction is rough. HSE06 is poor for d metals. In a magnetic alloy or element, HSE06 has several states of the d orbitals, and one of lower symmetry may lie below this one. In our tests in HSE06 one did in four of eight such metals, by 0.04 to 0.21 eV per atom."]}}, "run_times": {"this_calculation": ["r²SCAN relaxation in a fixed cell for the elastic constants, 3 runs (6 atoms, 13×13×13 k-mesh, spin-polarised): from 12 s (1 step) to 90 s (3 steps) on 16 vCPUs, summing to 3.0 min.", "HSE06 relaxation in a fixed cell for the elastic constants, 3 runs (6 atoms, 5×5×5 k-mesh, spin-polarised): from 17 s (1 step) to 3.0 min (3 steps) on 16 vCPUs, summing to 4.6 min.", "r²SCAN single point for the elastic constants, 5 runs (6 atoms, spin-polarised): from 4 s (5×5×5 k-mesh) to 8 s (6×6×6 k-mesh) on 4 vCPUs (AMD EPYC), summing to 32 s.", "r²SCAN single point for the elastic constants (6 atoms, 13×13×13 k-mesh, spin-polarised): 23 s on 4 vCPUs (AMD EPYC).", "r²SCAN single point for the elastic constants, 2 runs (6 atoms, 13×13×13 k-mesh, spin-polarised): 59 to 60 s each on 16 vCPUs (Intel Xeon).", "HSE06 single point for the elastic constants, 2 runs (6 atoms, 6×6×6 k-mesh, spin-polarised): 62 to 94 s each on 16 vCPUs.", "Together these used 3.3 vCPU-hours."]}}